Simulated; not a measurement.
{"material": "Hf0.5Zr0.5O2 with Y on 6.25% of the cation sites and compensating vacancies on 1.56% of the O sites, as a (111) film at -1% biaxial strain", "series": ["Hf0.5Zr0.5O2 with 2 X on cation sites and 1 anion vacancy, in a cell of 32 formula units, as a (111) film at -1% strain: the element X changes", "Hf0.5Zr0.5O2 with 2 Y on cation sites and 1 anion vacancy, in a cell of 32 formula units, as a (111) film: the strain changes", "Fluorite oxides with 2 Y on cation sites and 1 anion vacancy, in a cell of 32 formula units, as a (111) film at -1% strain: the host changes"], "method": "Plane-wave PAW DFT in our DFT code, with static nuclei, in a neutral periodic cell of 32 formula units, Hf15Zr15Y2O63. Structures were searched with the learned potential PET-MAD, which also proposed the steps, and relaxed on r²SCAN+rVV10's forces at the k-point (¼, ¼, ¼). Values in r²SCAN, PBEsol and LDA are each relaxed again in that functional, on its own lattice, and HSE06's are single points on the r²SCAN+rVV10 structures. Energies, gaps and charges are taken on four k-points that include Γ, after a search for lower electronic states, which also tries spin in the main method, and in the others if the gap is narrow. A gap is between the last filled and the first empty level there, a defect's included. The smooth cutoff is centred at 570 eV, or 510 eV in HSE06. The film is a bulk cell with no surfaces, whose plane is held at this strain from the same composition's stress-free polar phase (positive is tensile). It can stretch and shear out of that plane. The polar phase's long axis is a, its polar and spacer layers alternate along b, and its polar axis is c. Space groups are those of the pure oxides. The starting state was tested for a plateau by relaxing its atoms further, towards 0.001 eV/Å, and then its cell if they moved, and any fall of over 0.5 meV per formula unit was kept. The reversed states and any minimum on a route weren't tested so. The cations are in one fixed quasi-random arrangement. Coordinations are Hoppe's effective ones, with their weighted bond lengths. The dopants' and vacancies' sites aren't searched again in the reversed state, so it can differ in energy. Uniform reversal is a climbing elastic band on which the rows of anions along c are held in step, as is the ions' net shift along a and b. The atoms are otherwise free. A barrier is its top over the starting state. That top wasn't tested for a second unstable direction, so a lower way may lie beside it. The polarisation is half the charge that a reversal moves along c, by Berry phases. Those phases, and the images' and the reversed state's energies, are at (¼, ¼, ¼). The steepest slope is the field along c at which the band's own path would run downhill throughout. Nothing is relaxed in a field, so it only estimates the intrinsic coercive field. Real films switch by nuclei and moving walls, at lower fields. The free path holds no atoms, and its barrier depends on the cell's size. It was searched with PET-MAD, on which its way between the saddles rests. The other methods have only the saddle that is highest in the main one.", "known_errors": ["The checks against measurements give mean differences, for r²SCAN+rVV10 unless another method is named. Our marks were set beforehand. A value's is in brackets, and changes between compositions or stresses have to be within 50% of their size, with 80% going the right way.", "The polarisation by the tetragonal route, against spontaneous ones inferred from Y-doped HfO2 films: 12% off on 3 values (mark 20%). This met our marks.", "That polarisation, against √3 times the remanent one of (111) HfO2 films with Ce, Y or Zr: 2.1 times as large on 5 values (mark 20%); the changes are 46% off; 2 of 2 go the right way. This missed our marks. A remanent value counts only the part of a film that is polar and switches.", "The steepest slope of a uniform reversal's energy against its polarisation, on the route where it's least, against the coercive fields along c of (111) HfO2 films with Ce, Y or Zr: 7.7 times as large on 5 values (mark 50%). This missed our marks. Films switch by nuclei and moving walls.", "Barriers have no measured values. Other dopants weren't checked, nor the effects of vacancies or strain.", "VASP's r²SCAN+rVV10 differs by 4% on 22 barriers (of 74 meV per formula unit on average).", "In undoped crystals, on 24 barriers (of 106 meV per formula unit on average), the differences from the RPA are 5% for r²SCAN+rVV10, 7% for r²SCAN, 5% for PBEsol, 9% for LDA and 12% for HSE06.", "The free path is searched twice, the second time harder, and the lower sound one is kept. ", "Our DFT code warns that the Berry phases' mesh is coarse, but 2×2×4 k-points changed 15 polarisations by 0.3% at most.", "Another quasi-random arrangement of the dopants changed 48 uniform barriers by 11% on average, and 37 meV per formula unit at most."], "doubts": ["Some of these results are doubtful; see the notes after them."], "starting_state": {"r²SCAN+rVV10": {"a_b_c_A": [5.233, 5.04, 5.083], "angles_deg": [89.1, 89.3, 89.3], "volume_per_cation_site_A3": 33.51, "by_element": {"Y": {"coordination": 6.4, "bond_A": 2.25, "bader_charge_e": 2.23}, "Hf": {"coordination": 6.7, "bond_A": 2.125, "bader_charge_e": 2.73}, "Zr": {"coordination": 6.6, "bond_A": 2.136, "bader_charge_e": 2.69}, "O": {"coordination": 3.4, "bond_A": 2.134, "bader_charge_e": -1.36}}, "mean_anion_shifts_from_fluorite_A": {"tetragonal_along_a": 0.339, "polar_along_c": 0.276, "antipolar_along_c": 0.271}, "mean_stress_in_the_plane_GPa": -3.7}, "gap_eV": {"r²SCAN+rVV10": 3.78, "HSE06": 4.89}}, "uniform_reversal": {"by the tetragonal structure": {"motion": "The threefold oxygens go back through their fluorite sites, and the same layers end polar.", "barrier_meV_per_formula_unit": {"r²SCAN+rVV10": 50.8, "r²SCAN": 49.1, "PBEsol": 47.7, "LDA": 43.5, "HSE06": 46.5}, "polarisation_uC_per_cm2": {"r²SCAN+rVV10": 50.5, "r²SCAN": 49.0, "PBEsol": 51.1, "LDA": 52.8}, "steepest_slope_as_a_field_there_and_back_MV_per_cm": {"r²SCAN+rVV10": [9.9, 9.0], "r²SCAN": [10.2, 8.4], "PBEsol": [9.6, 8.7], "LDA": [8.5, 8.3]}, "reversed_state's_energy_meV_per_formula_unit": {"r²SCAN+rVV10": 18.7, "r²SCAN": 18.5, "PBEsol": 16.9, "LDA": 16.9}, "r²SCAN+rVV10": {"tetragonal_minimum": "yes", "polarisation_normal_to_the_film_uC_per_cm2": 29.7, "anions'_mean_travel_against_the_cations_A": 0.547, "effective_charge_of_an_anion_over_that_travel_e": -1.96, "images": {"charge_switched_uC_per_cm2": [0.0, 6.0, 12.4, 19.5, 27.2, 35.9, 43.9, 54.3, 64.7, 73.1, 84.7, 93.8, 101.0], "energy_meV_per_formula_unit": [0.0, 6.0, 18.9, 30.7, 35.1, 30.8, 26.6, 35.0, 46.6, 50.8, 42.6, 26.2, 18.7], "largest_force_left_eV_per_A": 0.05}}, "top": {"r²SCAN+rVV10": {"a_b_c_A": [5.236, 5.071, 5.072], "angles_deg": [88.9, 89.4, 89.0], "volume_per_cation_site_A3": 33.65, "by_element": {"Y": {"coordination": 6.7, "bond_A": 2.259, "bader_charge_e": 2.24}, "Hf": {"coordination": 6.3, "bond_A": 2.117, "bader_charge_e": 2.73}, "Zr": {"coordination": 6.4, "bond_A": 2.134, "bader_charge_e": 2.69}, "O": {"coordination": 3.3, "bond_A": 2.133, "bader_charge_e": -1.36}}, "mean_anion_shifts_from_fluorite_A": {"tetragonal_along_a": 0.287, "polar_along_c": -0.114, "antipolar_along_c": -0.097}, "mean_stress_in_the_plane_GPa": -2.9}, "gap_eV": {"r²SCAN+rVV10": 4.22, "HSE06": 5.33}}}, "with the layers changing roles": {"motion": "The spacer layers turn polar as the polar ones turn into spacers. Halfway is the Pbcn structure, or the tetragonal one where the antipolar shift vanishes.", "barrier_meV_per_formula_unit": {"r²SCAN+rVV10": 49.1, "r²SCAN": 48.8, "PBEsol": 46.6, "LDA": 43.2, "HSE06": 45.7}, "polarisation_uC_per_cm2": {"r²SCAN+rVV10": 51.1, "r²SCAN": 49.0, "PBEsol": 51.0, "LDA": 52.8}, "steepest_slope_as_a_field_there_and_back_MV_per_cm": {"r²SCAN+rVV10": [10.3, 8.5], "r²SCAN": [10.3, 8.3], "PBEsol": [10.0, 8.0], "LDA": [9.2, 7.6]}, "reversed_state's_energy_meV_per_formula_unit": {"r²SCAN+rVV10": 18.4, "r²SCAN": 18.3, "PBEsol": 18.8, "LDA": 20.0}, "antipolar_shift_near_halfway_A": {"r²SCAN+rVV10": 0.01, "r²SCAN": 0.02, "PBEsol": 0.01, "LDA": 0.01}, "r²SCAN+rVV10": {"polarisation_normal_to_the_film_uC_per_cm2": 30.1, "anions'_mean_travel_against_the_cations_A": 0.552, "effective_charge_of_an_anion_over_that_travel_e": -1.96, "images": {"charge_switched_uC_per_cm2": [0.0, 6.4, 12.2, 18.0, 23.8, 29.5, 37.5, 48.9, 62.2, 74.3, 83.9, 93.4, 102.1], "energy_meV_per_formula_unit": [0.0, 6.4, 18.4, 29.8, 37.0, 39.2, 36.5, 32.7, 42.0, 49.2, 42.7, 26.8, 18.4], "largest_force_left_eV_per_A": 0.04}}, "top": {"r²SCAN+rVV10": {"a_b_c_A": [5.214, 5.072, 5.075], "angles_deg": [88.8, 89.6, 89.2], "volume_per_cation_site_A3": 33.55, "by_element": {"Y": {"coordination": 6.8, "bond_A": 2.266, "bader_charge_e": 2.24}, "Hf": {"coordination": 6.4, "bond_A": 2.119, "bader_charge_e": 2.73}, "Zr": {"coordination": 6.5, "bond_A": 2.136, "bader_charge_e": 2.69}, "O": {"coordination": 3.3, "bond_A": 2.134, "bader_charge_e": -1.36}}, "mean_anion_shifts_from_fluorite_A": {"tetragonal_along_a": 0.279, "polar_along_c": -0.117, "antipolar_along_c": 0.111}, "mean_stress_in_the_plane_GPa": -3.4}, "gap_eV": {"r²SCAN+rVV10": 4.09, "HSE06": 5.2}}}, "across the cation planes": {"motion": "The threefold oxygens go on through a plane of cations, by the Pbcm structure. That moves charge the opposite way to the other two routes.", "barrier_meV_per_formula_unit": {"r²SCAN+rVV10": 141.9, "r²SCAN": 153.4, "PBEsol": 144.2, "LDA": 142.3, "HSE06": 170.5}, "polarisation_uC_per_cm2": {"r²SCAN+rVV10": 65.8, "r²SCAN": 66.9, "PBEsol": 65.7, "LDA": 65.8}, "steepest_slope_as_a_field_there_and_back_MV_per_cm": {"r²SCAN+rVV10": [16.8, 15.5], "r²SCAN": [17.4, 16.5], "PBEsol": [17.0, 16.1], "LDA": [17.6, 16.5]}, "reversed_state's_energy_meV_per_formula_unit": {"r²SCAN+rVV10": 6.5, "r²SCAN": 6.8, "PBEsol": 6.4, "LDA": 6.3}, "r²SCAN+rVV10": {"polarisation_normal_to_the_film_uC_per_cm2": 38.7, "anions'_mean_travel_against_the_cations_A": 0.692, "effective_charge_of_an_anion_over_that_travel_e": -2.02, "images": {"charge_switched_uC_per_cm2": [0.0, 6.7, 15.9, 28.7, 46.0, 65.2, 84.9, 101.6, 115.0, 124.6, 131.6], "energy_meV_per_formula_unit": [0.0, 6.8, 35.4, 77.8, 122.3, 141.8, 124.1, 81.4, 38.2, 13.1, 6.5], "largest_force_left_eV_per_A": 0.07}}, "top": {"r²SCAN+rVV10": {"a_b_c_A": [5.274, 4.99, 5.01], "angles_deg": [90.5, 89.6, 89.4], "volume_per_cation_site_A3": 32.96, "by_element": {"Y": {"coordination": 6.2, "bond_A": 2.268, "bader_charge_e": 2.23}, "Hf": {"coordination": 6.2, "bond_A": 2.109, "bader_charge_e": 2.71}, "Zr": {"coordination": 6.1, "bond_A": 2.122, "bader_charge_e": 2.67}, "O": {"coordination": 3.1, "bond_A": 2.109, "bader_charge_e": -1.35}}, "mean_anion_shifts_from_fluorite_A": {"tetragonal_along_a": 0.356, "polar_along_c": 0.611, "antipolar_along_c": 0.611}, "mean_stress_in_the_plane_GPa": -2.0}, "gap_eV": {"r²SCAN+rVV10": 3.86, "HSE06": 4.9}}}}, "easiest_uniform_route": {"r²SCAN+rVV10": "with the layers changing roles or by the tetragonal structure (within 2 meV)", "r²SCAN": "with the layers changing roles or by the tetragonal structure (within 2 meV)", "PBEsol": "with the layers changing roles or by the tetragonal structure (within 2 meV)", "LDA": "with the layers changing roles or by the tetragonal structure (within 2 meV)", "HSE06": "with the layers changing roles or by the tetragonal structure (within 2 meV)"}, "lowest_free_path_found": {"search": "PET-MAD relaxed 14 paths, towards 3 reversed states. The one that was kept, by its r²SCAN+rVV10 top, began as the route by the tetragonal structure, taken as a moving front. It has 1 high summit in PET-MAD, of which r²SCAN+rVV10 refined 1.", "barrier_meV_per_formula_unit": {"r²SCAN+rVV10": 43.3, "r²SCAN": 43.1, "PBEsol": 40.2, "LDA": 36.4, "HSE06": 39.8}, "note": "Its rows of oxygen are in step at its top, as at a saddle of uniform reversal, though a single atom can lead the motion there. That top is lower than the bands above found.", "r²SCAN+rVV10": {"barrier_eV_per_cell": 1.39, "rows_of_oxygen_at_the_top": {"under a fifth of the way": 0, "on their way": 6, "over four fifths of the way": 2}}, "top": {"r²SCAN+rVV10": {"a_b_c_A": [5.22, 5.068, 5.075], "angles_deg": [88.9, 89.5, 89.2], "volume_per_cation_site_A3": 33.56, "by_element": {"Y": {"coordination": 6.8, "bond_A": 2.262, "bader_charge_e": 2.24}, "Hf": {"coordination": 6.5, "bond_A": 2.123, "bader_charge_e": 2.73}, "Zr": {"coordination": 6.5, "bond_A": 2.135, "bader_charge_e": 2.69}, "O": {"coordination": 3.3, "bond_A": 2.136, "bader_charge_e": -1.36}}, "mean_anion_shifts_from_fluorite_A": {"tetragonal_along_a": 0.283, "polar_along_c": -0.133, "antipolar_along_c": -0.105}, "mean_stress_in_the_plane_GPa": -3.2}, "gap_eV": {"r²SCAN+rVV10": 4.2, "HSE06": 5.32}}}, "changes": {"from": "Hf0.5Zr0.5O2 with Y on 6.25% of the cation sites and compensating vacancies on 1.56% of the O sites, as a (111) film at 0% biaxial strain", "the barrier to uniform reversal by the tetragonal structure, in meV per formula unit": {"r²SCAN+rVV10": 2.3, "r²SCAN": 0.8, "PBEsol": 1.8, "LDA": 1.1, "HSE06": -0.4, "methods_agree_on_the_sign": "too close to tell"}, "the barrier to uniform reversal with the layers changing roles, in meV per formula unit": {"r²SCAN+rVV10": 1.0, "r²SCAN": 1.4, "PBEsol": 0.9, "LDA": 0.7, "HSE06": -0.1, "methods_agree_on_the_sign": "too close to tell"}, "the barrier to uniform reversal across the cation planes, in meV per formula unit": {"r²SCAN+rVV10": -6.7, "r²SCAN": -5.8, "PBEsol": -5.8, "LDA": -7.2, "HSE06": -5.9, "methods_agree_on_the_sign": "yes"}, "the barrier on the lowest free path found, in meV per formula unit": {"r²SCAN+rVV10": 1.4, "r²SCAN": 1.7, "PBEsol": 0.7, "LDA": 0.2, "HSE06": -0.3, "methods_agree_on_the_sign": "too close to tell", "note": "The two paths lead to different reversed states, by different routes, which the methods can rank differently. The two paths differ in kind, as only one has its rows in step at its top."}, "the polarisation that reverses by the tetragonal structure, in μC/cm²": {"r²SCAN+rVV10": 1.7, "r²SCAN": 1.9, "PBEsol": 1.7, "LDA": 1.5, "methods_agree_on_the_sign": "yes"}, "the polarisation that reverses across the cation planes, in μC/cm²": {"r²SCAN+rVV10": -0.7, "r²SCAN": -0.8, "PBEsol": -0.7, "LDA": -0.6, "methods_agree_on_the_sign": "yes"}}, "r²SCAN+rVV10_structure_at_the_top_with_the_layers_changing_roles": {"cell_A": [[10.428, 0.135, 0.07], [0.008, 10.143, 0.07], [0.008, 0.135, 10.15]], "fractional_positions": {"Y": "0.0011 0.9961 0.0252; 0.2396 0.5038 0.2770", "Hf": "0.0091 0.9957 0.5265; 0.9946 0.2584 0.7756; 0.0130 0.4900 0.5261; 0.9870 0.7531 0.2754; 0.2649 0.2565 0.5270; 0.2637 0.7560 0.5288; 0.5007 0.2455 0.2789; 0.4939 0.2609 0.7817; 0.5088 0.5157 0.0125; 0.5088 0.4942 0.5249; 0.4920 0.7554 0.2770; 0.7461 0.9955 0.7788; 0.7577 0.2505 0.0203; 0.7632 0.2558 0.5303; 0.7570 0.7563 0.0244", "Zr": "0.9892 0.2539 0.2762; 0.0041 0.5014 0.0236; 0.9929 0.7531 0.7722; 0.2390 0.9957 0.2833; 0.2444 0.9944 0.7740; 0.2377 0.2338 0.0064; 0.2450 0.5024 0.7774; 0.2547 0.7587 0.0327; 0.5027 0.0082 0.0263; 0.5110 0.9969 0.5296; 0.4910 0.7598 0.7768; 0.7442 0.0017 0.2766; 0.7367 0.5013 0.2748; 0.7493 0.5007 0.7737; 0.7611 0.7557 0.5263", "O": "0.1563 0.1096 0.1338; 0.0814 0.1054 0.3733; 0.1718 0.1059 0.6183; 0.1080 0.1268 0.8789; 0.1078 0.3633 0.1438; 0.1388 0.3584 0.4068; 0.1133 0.3652 0.6521; 0.1408 0.3735 0.8950; 0.1517 0.6120 0.1144; 0.0803 0.6115 0.3798; 0.1650 0.6107 0.6250; 0.0898 0.6108 0.8715; 0.1106 0.8588 0.1574; 0.1448 0.8664 0.4063; 0.1089 0.8682 0.6508; 0.1445 0.8660 0.8953; 0.4009 0.1703 0.1236; 0.3388 0.1413 0.3789; 0.4228 0.1459 0.6312; 0.3515 0.1319 0.8764; 0.3983 0.3828 0.3894; 0.3609 0.3875 0.6488; 0.3896 0.3821 0.9147; 0.4019 0.6307 0.1357; 0.3398 0.6528 0.3824; 0.4163 0.6398 0.6315; 0.3473 0.6366 0.8848; 0.3557 0.8907 0.1492; 0.3977 0.8887 0.4006; 0.3606 0.8850 0.6499; 0.3936 0.8851 0.9016; 0.6467 0.1298 0.1382; 0.5902 0.1055 0.3808; 0.6723 0.1065 0.6259; 0.6005 0.1255 0.8837; 0.5719 0.3866 0.1514; 0.6466 0.3614 0.3965; 0.6094 0.3625 0.6470; 0.6422 0.3783 0.8984; 0.6518 0.6244 0.1295; 0.5823 0.6078 0.3770; 0.6643 0.6053 0.6219; 0.6014 0.6265 0.8775; 0.5995 0.8806 0.1514; 0.6450 0.8640 0.3984; 0.6117 0.8659 0.6533; 0.6395 0.8794 0.9049; 0.8943 0.1436 0.1376; 0.8354 0.1420 0.3837; 0.9227 0.1453 0.6279; 0.8473 0.1344 0.8800; 0.8414 0.3868 0.1444; 0.8934 0.3892 0.3992; 0.8621 0.3846 0.6503; 0.8936 0.3775 0.9001; 0.9061 0.6409 0.1284; 0.8284 0.6468 0.3710; 0.9134 0.6384 0.6259; 0.8435 0.6318 0.8841; 0.8478 0.8792 0.1522; 0.8966 0.8861 0.3999; 0.8588 0.8883 0.6470; 0.8854 0.8738 0.8934"}}, "notes_on_the_results": {"doubts": ["The free path reaches the same state as the route by the tetragonal structure over a lower top whose rows are also in step, so that band's barrier may be only an upper bound. The rest of the free path needn't be uniform, though."]}, "run_times": ["tighter r²SCAN+rVV10 relaxations of the phases in our DFT code, 5 runs (95 atoms): 61 to 96 s each on 8 vCPUs (AMD EPYC, Intel Xeon).", "one route's r²SCAN+rVV10 relaxations and elastic bands in our DFT code, with starts and steps from PET-MAD, 3 runs (95 atoms): 902 to 909 s each on 8 vCPUs (AMD EPYC, Intel Xeon).", "a search for paths with PET-MAD, and its r²SCAN+rVV10 saddles in our DFT code, 2 runs (95 atoms): 902 to 1,576 s each on 16 vCPUs (Intel Xeon).", "r²SCAN+rVV10 single points in our DFT code, with a search for lower electronic states and Bader charges (95 atoms): 2,800 s on 8 vCPUs (Intel Xeon).", "the phases, bands and saddle relaxed again in r²SCAN, in our DFT code, with steps from PET-MAD (95 atoms): 3,999 s on 8 vCPUs (Intel Xeon).", "tighter r²SCAN relaxations of the phases in our DFT code (95 atoms): 380 s on 8 vCPUs (Intel Xeon).", "r²SCAN single points in our DFT code, with a search for lower electronic states (95 atoms): 1,280 s on 8 vCPUs (Intel Xeon).", "the phases, bands and saddle relaxed again in PBEsol, in our DFT code, with steps from PET-MAD (95 atoms): 2,287 s on 8 vCPUs (Intel Xeon).", "tighter PBEsol relaxations of the phases in our DFT code (95 atoms): 254 s on 8 vCPUs (Intel Xeon).", "PBEsol single points in our DFT code, with a search for lower electronic states (95 atoms): 193 s on 8 vCPUs (Intel Xeon).", "the phases, bands and saddle relaxed again in LDA, in our DFT code, with steps from PET-MAD (95 atoms): 1,530 s on 8 vCPUs (AMD EPYC).", "tighter LDA relaxations of the phases in our DFT code (95 atoms): 133 s on 8 vCPUs (AMD EPYC).", "LDA single points in our DFT code, with a search for lower electronic states (95 atoms): 238 s on 8 vCPUs (Intel Xeon).", "HSE06 single points in our DFT code, with a search for lower electronic states (95 atoms): 3,806 s on 16 vCPUs (Intel Xeon).", "r²SCAN+rVV10 single points in our DFT code, with a search for lower electronic states and Berry phases (95 atoms): 2,938 s on 8 vCPUs (Intel Xeon).", "r²SCAN single points in our DFT code, with a search for lower electronic states and Berry phases (95 atoms): 1,643 s on 8 vCPUs (AMD EPYC).", "PBEsol single points in our DFT code, with a search for lower electronic states and Berry phases (95 atoms): 442 s on 8 vCPUs (AMD EPYC).", "LDA single points in our DFT code, with a search for lower electronic states and Berry phases (95 atoms): 840 s on 8 vCPUs (Intel Xeon)."]}